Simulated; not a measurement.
{"film": "amorphous In–Ga–Zn oxide (In:Ga:Zn = 1:3:2)", "defect": "an oxygen vacancy", "method": "Plane-wave PAW DFT in VASP 6.6.1, with the potentials In_d, Ga_d_GW, Zn, O and H, at 450 eV, in a periodic amorphous cell of about 72 metal atoms, made self-consistent at the one k-point (¼, ¼, ¼). Each run begins with a rough one in PBEsol, which in a charged cell gives a BRMIX warning, as it starts from neutral atoms. Every run is a single point at a structure that r²SCAN relaxed in our DFT code, in a cell that a learned potential had quenched. A defect's structure is a minimum from a search about one site. It needn't be the lowest there, nor its charge the stable one. The cell has one defect for about 100 O, and a uniform background cancels any charge. Its O are matched to the perfect film's by the least movement, which also names any vacant site, and a distance from the defect is from the nearest of that site and its H. r²SCAN and LAK are meta-GGAs, and HSE06 is a screened hybrid. A shift is a core electron's binding energy, as XPS sees it, less its element's mean in the perfect cell. An initial-state shift has no hole, and is that of the depth of r²SCAN's 1s level, for the metals too. A shift with the hole comes from the cost in total energy of taking an electron from one atom's O 1s, In 3d, Ga 2p or Zn 2p shell and out of the cell, while the valence electrons relax, without spin, and the atoms and the other core electrons are held. That cost less the 1s level's depth is set against its mean over eight O, or two atoms of that metal, drawn at random from the perfect cell, and the difference is added to the initial-state shift. A defect's cell is aligned with the perfect one on the levels of the half of the atoms that lie furthest from the defect. The atoms described are any hydroxyl's O, the nearest metal to any H on metal and, where electrons are trapped, the nearby metal or pair of metals whose spheres gain most s electrons in r²SCAN. Beside an H, those must also match the metals that hold the electrons in our DFT code. If that leaves no O or no metal, the most changed one is added, which is that within 4 Å whose 1s level the defect moves most, up or down. In, Ga and Zn count as bonded to O within 2.65, 2.35 and 2.5 Å, and to H within 2.45, 2.2 and 2.25, and H to O within 1.3.", "film's_making": "The film is modelled by 8 cubic, periodic and stoichiometric cells of 168 atoms, with no surface and no hydrogen of their own. A learned potential cooled each from a melt, at 10 K/ps from 1,900 to 700 K, at no pressure. r²SCAN relaxed the cells to zero pressure, though a cube keeps a shear stress of about 1 GPa, and aged them: it put a vacancy (neutral, and +2) or a proton at each O, or a hydride beside each metal atom, relaxed, undid that and relaxed again, and kept any form that was over 0.04 eV lower with no O–O or metal–metal bond. A wider search can still find lower ones. A sputtered or ALD film isn't made so, and its structure may differ.", "known_errors": "An initial-state shift can have the wrong sign beside a defect: in our first 450 or so defects, r²SCAN's hole added 0.4 to 1.0 eV at a hydroxyl, and took 0.3 to 1.0 eV from a metal with trapped electrons, 0.2 ± 0.1 from a hydride's metal and 0.1 ± 0.2 from an O beside a vacancy. Beside a charged defect that was alone, with no free carriers, the shifts would be roughly 0.2 eV higher for each positive charge and lower for each negative one, which can be 100% of them, and that isn't added. The few drawn atoms leave the zero of the shifts with a hole unsure by about 0.04 eV, or 8% of a shift of 0.5 eV. In five defects' cells, a cutoff of 600 eV or four k-points moved r²SCAN's shifts by at most 0.01 eV, or 2% of their mean size. Between gases, such shifts were within about 5% of those of PySCF with all electrons, though each metal had only two or three gases. No larger cell was tried, and no second code has repeated a film.", "lab_check": "Against hydroxyls' measured O 1s shifts in eight crystalline hydroxides and oxyhydroxides, r²SCAN's were 14% (0.16 eV) off on average, mostly too small, which passes our bar of 25%. LAK's and HSE06's were 12% off. In amorphous InGaZnO₄, ZnGa₂O₄ and ZnAl₂O₄, seven separations of O 1s from a metal's line, less the same in that metal's own oxide, were 92% (0.23 eV) off in r²SCAN, which misses that bar, though the sources themselves scatter by 0.1 to 0.3 eV. The shifts of metal–metal bonds in GaSe and InSe had the right sign and were 33% too small, but are too few for a test. No shift at a vacancy or a hydride was checked.", "series": "XPS shifts: oxygen vacancies in amorphous In–Ga–Zn oxide (In:Ga:Zn = 1:3:2)", "cell": {"name": "cell 3, site 72", "atoms_with_no_defect": "In12 Ga36 Zn24 O96", "side_Å": 12.78, "film's_density_g/cm³": 5.48}, "charge": "0", "metals_about_the_vacant_site_in_the_perfect_film": "In3Ga", "atoms_within_4_Å_of_the_defect_or_described_below,_by_their_numbers_in_this_cell,_xyz_in_Å": "the vacant site: 0.00 0.00 0.00; Ga 15: -0.82 -1.48 -0.26; In 8: -1.84 0.87 -0.86; In 3: -0.17 1.09 2.20; O 74: -0.04 1.92 -1.72; O 156: 2.33 -0.94 -0.60; In 2: 1.63 0.44 -1.96; O 143: -1.70 1.86 1.00; O 154: -1.01 -2.04 1.53; Zn 55: 2.56 -1.04 1.32; O 93: 1.58 -0.04 2.69; O 105: -0.20 -2.97 -1.15; O 98: 1.10 2.69 1.38; O 84: 0.41 -0.78 -3.19; O 80: -2.74 -1.86 -0.43; Zn 58: 1.14 3.26 -0.47; Zn 52: 0.43 -2.71 2.61; O 90: 2.62 2.38 -1.40; O 109: -2.47 0.28 -2.89; O 131: 1.89 -3.15 1.42", "atoms": [{"line": "O 1s of atom 131", "is": "the most changed O within 4 Å", "neighbours_(and_how_many_O_each_metal_has)": "Ga at 1.91 Å (5 O), Zn at 1.94 Å (4 O), Zn at 2.07 Å (4 O), Zn at 2.22 Å (4 O)", "from_the_defect_Å": 3.93, "in_the_perfect_film": "Ga at 1.85 Å (5 O), Zn at 1.92 Å (4 O), Zn at 1.94 Å (4 O)", "moved_from_there_Å": 0.31, "initial-state_shift_in_r²SCAN_eV": 0.33, "of_which_the_change_from_the_perfect_film_eV": 0.52, "shift_with_the_hole_eV": {"r²SCAN": 0.21, "LAK": 0.21, "HSE06": 0.22}}, {"line": "Ga 2p of atom 15", "is": "a metal with a share of the trapped electrons", "neighbours": "O at 1.85, 1.89 and 1.97 Å; nearest metal In at 2.64 Å", "from_the_defect_Å": 1.71, "in_the_perfect_film": "O at 1.81, 1.84, 1.85 and 1.87 Å; nearest metal Zn at 2.94 Å", "moved_from_there_Å": 0.34, "s_electrons_gained_in_r²SCAN": 0.1, "initial-state_shift_in_r²SCAN_eV": -0.17, "of_which_the_change_from_the_perfect_film_eV": 0.08, "shift_with_the_hole_eV": {"r²SCAN": -0.77, "LAK": -0.82, "HSE06": -0.83}}, {"line": "In 3d of atom 8", "is": "a metal with a share of the trapped electrons", "neighbours": "O at 2.12, 2.15, 2.20 and 2.25 Å; nearest metal Ga at 2.64 Å", "from_the_defect_Å": 2.21, "in_the_perfect_film": "O at 2.10, 2.17, 2.18, 2.23, 2.30 and 2.34 Å; nearest metal Ga at 3.06 Å", "moved_from_there_Å": 0.13, "s_electrons_gained_in_r²SCAN": 0.09, "initial-state_shift_in_r²SCAN_eV": 0.09, "of_which_the_change_from_the_perfect_film_eV": 0.08, "shift_with_the_hole_eV": {"r²SCAN": -0.41, "LAK": -0.44, "HSE06": -0.43}}], "other_atoms_within_4_Å": {"columns": "the atom (and its neighbours), its distance from the defect in Å, its initial-state shift in r²SCAN, and the change in that from the perfect film, in eV", "rows": ["In 3 (5 O, was 6 O) 2.46 0.15 0.30", "O 74 (In2GaZn) 2.58 0.47 0.25", "O 156 (InGaZn) 2.59 0.01 0.12", "In 2 (5 O, was 6 O) 2.59 -0.05 0.13", "O 143 (In2Zn) 2.71 -0.41 0.24", "O 154 (Ga2Zn) 2.74 -0.08 -0.22", "Zn 55 (4 O, was 3 O) 3.06 0.35 -0.24", "O 93 (InGaZn, was InGa2Zn) 3.12 0.49 -0.05", "O 105 (GaZn2) 3.20 -0.41 -0.15", "O 98 (InGa2Zn) 3.22 0.37 0.30", "O 84 (InGaZn) 3.31 -0.34 -0.07", "O 80 (Ga3, was InGa2) 3.34 -0.11 -0.11", "Zn 58 (4 O) 3.48 -0.16 0.12", "Zn 52 (4 O) 3.79 0.10 0.06", "O 90 (InGa2Zn) 3.81 -0.34 -0.05", "O 109 (In2Ga) 3.81 0.02 0.04"]}, "initial-state_shifts_in_r²SCAN_of_the_cell's_95_O": {"mean_change_from_the_perfect_film_of_the_12_within_4_Å_eV": 0.07, "greatest_eV": {"here": 0.93, "at_the_same_sites_in_the_perfect_film": 0.83}, "number_over_+0.8_eV": {"here": 2, "at_the_same_sites_in_the_perfect_film": 1}}, "mean_seconds_for_one_hole_on_16_vCPUs,_with_the_last_two_starting_from_r²SCAN's_orbitals": {"the start in PBEsol": 297, "r²SCAN": 536, "LAK": 457, "HSE06": 3024}, "run_times": ["r²SCAN ground state, with core levels and field gradients, in VASP, 2 runs (167 to 168 atoms): 621 to 757 s each on 16 vCPUs (AMD EPYC, Intel Xeon).", "single points with a core hole in r²SCAN, then LAK, then HSE06, in VASP, 3 runs (167 atoms): 3,824 to 4,951 s each on 16 vCPUs (Intel Xeon).", "LAK ground state, with core levels and field gradients, in VASP (167 atoms): 990 s on 16 vCPUs (AMD EPYC).", "HSE06 ground state, with core levels and field gradients, in VASP (167 atoms): 3,773 s on 16 vCPUs (AMD EPYC)."]}